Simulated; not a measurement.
{"formula": "Sr3BN3", "space_group": "P4/mmm", "property": "point defect", "of": {"defect": "O on N's site", "site": ["N", "1c", 0.5, 0.5, 0]}, "method": {"name": "r²SCAN supercell at one k-point, searched from several starting structures in PBEsol, relaxed in VASP, given its energies by single points in our DFT code, corrected for its size, and set against HSE06's band edges", "program": "VASP 6.6.1 for the supercells' structures, with our DFT code for their energies, our DFT code for the band edges and the permittivity, and pydefect 0.10.1 for the correction", "known_error": "Twenty donors' levels were 0.15 eV from measured ones on average, but the seven deeper than 0.1 eV were 0.4 off and the worst 1.4; formation energies were 0.5 eV off for Schottky and Frenkel pairs, nearly all in halides, and a like calculation of neutral oxygen vacancies was 0.8 eV off. All those tests but the oxygen vacancies' had VASP's energies for the supercells, and not our DFT code's. The cells weren't relaxed again in our DFT code, which would usually change the energies only slightly."}, "notes": ["Charges from +1 to −1 were calculated, in a supercell of 56 atoms whose images lie 10.8 Å apart. There, at one mean-value k-point, away from Γ, VASP relaxed eleven defect structures with PBEsol, and then, with r²SCAN, the best at each charge that the defect held. A relaxation stops, often at its first step in the second functional, once it is predicted to gain under 4 meV more in the first or 8 meV in the second, and that gain is counted. One that runs out of steps may have up to 50 meV left. The size correction (after Kumagai and Oba) uses a static permittivity of 17 to 21 by axis. Of two sites it is on the one that is lowest at a charge of +1, by 2.24 eV in PBEsol. Its other charges were started only there, and on another site its levels may differ.", "Only the nearest neighbours are listed, so longer bonds may be left out."], "caution": "Some of these results are doubtful; see the notes after them.", "values": {"host_band_gap_eV": 1.33, "stable_charges": [1, 0], "further_charges_may_be_stable": true, "transition_levels": [{"charges": "+1/0", "above_valence_band_eV": 1.31, "below_conduction_band_eV": 0.01, "kind": "shallow donor"}], "formation_energy_with_fermi_level_at_valence_band_top_eV": {"+1": -0.97, "0": 0.35}, "formation_energy_with_fermi_level_in_mid_gap_eV": -0.3, "growth_for_these_energies": {"favours_the_defect": "most", "chemical_potentials_from_elements_at_0_K_eV": {"O": -5.79, "N": -1.73}, "in_equilibrium_with": ["solid Sr₂N from the Materials Project", "solid Sr₃B₂N₄ from OQMD", "solid SrO from the Materials Project"]}}, "structure": {"cell": {"a": 3.825, "c": 8.395}, "sites": [["Sr", "1a", 0, 0, 0], ["Sr", "2h", 0.5, 0.5, 0.2858], ["B", "1b", 0, 0, 0.5], ["N", "1c", 0.5, 0.5, 0], ["N", "2g", 0, 0, 0.3392]], "relaxed_in": "r²SCAN", "starting_structure": "a calculated one from the Open Quantum Materials Database"}, "ground_state": {"method": "r²SCAN", "program": "our DFT code", "energy_above_hull_meV_per_atom": 0, "magnetic_order": "none"}, "notes_on_the_results": {"notes": ["Aligned by the mean electrostatic potential, HSE06's valence-band top lies 0.42 eV below r²SCAN's, and its conduction-band bottom 0.02 eV above r²SCAN's, whose gap is 0.89 eV with the supercell's settings. Unless it is said below, a deep level stays put while those edges move, so its depth changes by that edge's shift.", "The formation energies and levels are from single points in our DFT code with r²SCAN, at the same k-point, on the structures that VASP relaxed: the perfect cell's and the defect's at a charge of +1. The elements' energies are our DFT code's too, as the chemical potentials are. The structures, the spins, the orbitals that decide which states count and the band masses are VASP's. So are r²SCAN's own gap and band edges above.", "The level (+1/0) is shallow: no deeper state of its electron was found by a search that began in PBEsol, and a hydrogen-like model with a calculated band mass of 0.33 free-electron masses binds it by roughly 0.012 eV.", "At a charge of +1, it has 6 Sr at 2.37 to 2.76 Å, where N had 6 Sr at 2.40 to 2.70 Å.", "At a charge of −1 the extra electrons spread widely from each of the search's usual starting structures that settled in PBEsol, whose conduction band lies too low. So four distorted starting structures were relaxed again at a k-point where that band lies 0.32 eV higher. None gave a settled structure with those electrons localised in the gap. A DX centre isn't ruled out.", "N₂ and O₂ are taken as no richer than at 1000 K and 1 bar, and all else is at 0 K. With the Fermi level less than 0.97 eV above the valence-band top its energy is below zero, so it would form until it had pushed the Fermi level back.", "The remaining notes are on the crystal's structure and ground state.", "At its size, the gap in r²SCAN is typically 20 to 40% too narrow, by our tests, and can be under half the real one."]}, "run_times": {"this_property": ["Our DFT code, r²SCAN single point (7 atoms, 72 k-points): 6 s on 4 vCPUs (Intel Xeon).", "Our DFT code, HSE06 single point (7 atoms, 128 k-points): 18 s on 16 vCPUs (Intel Xeon).", "Our DFT code, r²SCAN single point with band energies (7 atoms, 144 k-points, bands at 4 k-points): 8 s on 4 vCPUs (Intel Xeon).", "Our DFT code, r²SCAN DFPT Γ-point phonons, permittivity and Born charges with their ground state (7 atoms, 192 k-points, 605-point k-mesh for the density and further k-points of its own for the field's response): 23 s on 16 vCPUs (AMD EPYC).", "pydefect, finite-size charge corrections, 10 runs: 2 to 3 s each on 4 vCPUs, summing to 23 s.", "Our DFT code, r²SCAN single point, 2 runs (56 atoms, 1 k-point): 25 s (charged cell) and 44 s on 4 vCPUs (Intel Xeon).", "Its runs, timed or not, include those on the perfect crystal, and any on an element, but not those behind its hull of competing phases."]}}